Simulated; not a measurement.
{"formula": "Cs2PbCd2Te4", "space_group": "C2/m", "property": "electric field gradients and quadrupole couplings", "method": {"name": "r²SCAN+rVV10", "program": "dft", "known_error": "In our tests on 74 crystals, 83 quadrupole couplings of various elements lay typically 10% from the measured ones, and within 25% four times in five, though small ones can be far off."}, "notes": ["The gradients are for atoms at rest. Vzz is the tensor's principal value of largest size. A coupling is the size of eQVzz/h, for the isotope's tabulated quadrupole moment Q (Stone, IAEA, INDC(NDS)-0833, 2021). A site's number counts its element's sites in the structure's order.", "Spin–orbit coupling is left out, which can move the gradients at and beside Pb and Te. In our tests it moved some heavy elements' by next to nothing, and Bi's in Bi₂Se₃ by over half.", "We haven't compared a gradient at Pb with measurement, so the known error doesn't cover it.", "The remaining notes are on the crystal's structure and ground state.", "Without spin–orbit coupling, the gap in r²SCAN+rVV10 of a compound of Pb, Bi or Po can be far wider than the real one, as it is in PbTe and Bi₂Te₃.", "With spin–orbit coupling a gap in r²SCAN+rVV10 is usually too narrow, so it needn't be nearer the real one than the gap without."], "values": {"sites": {"Cs": {"Vzz_1e21_V_per_m2": -2.58, "asymmetry": 0.02, "Vzz_axis": "at 50° to its shortest bond (to Te)", "isotope": "133Cs", "quadrupole_coupling_size_MHz": 0.214, "highest_NQR_line_MHz": 0.046}, "Pb": {"Vzz_1e21_V_per_m2": 24.9, "asymmetry": 0.02}, "Cd": {"Vzz_1e21_V_per_m2": -5.93, "asymmetry": 0.5}, "Te1": {"Vzz_1e21_V_per_m2": -7.12, "asymmetry": 0.67}, "Te2": {"Vzz_1e21_V_per_m2": 19.7, "asymmetry": 0.15}}}, "structure": {"cell": {"a": 17.379, "b": 4.684, "c": 8.93, "beta": 108.76}, "sites": [["Cs", "4i", 0.1288, 0, 0.553], ["Pb", "2a", 0, 0, 0], ["Cd", "4i", 0.3309, 0, 0.0247], ["Te", "4i", 0.2021, 0, 0.1763], ["Te", "4i", 0.4851, 0, 0.2442]], "relaxed_in": "r²SCAN+rVV10", "starting_structure": "a calculated one from the Alexandria database"}, "ground_state": {"method": "r²SCAN+rVV10", "program": "dft", "energy_above_hull_meV_per_atom": 0, "magnetic_order": "none"}, "run_times": {"this_property": ["r²SCAN+rVV10 single point with electric field gradients (9 atoms, 135 k-points): 6 s on 16 vCPUs (AMD EPYC)."]}}